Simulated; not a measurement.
{"formula": "Tl3IClF", "space_group": "P2_1/m", "property": "orbital make-up of the electronic states", "method": {"name": "r²SCAN+rVV10, with Löwdin's projections of the states", "program": "our DFT code", "known_error": "In our tests on 61 crystals, our DFT code and VASP agreed within 0.05 eV on a centre and 1 point on a share nine times in ten, but another choice of orbitals often changes a share by 10 to 60% of itself, and typically moves a centre by 0.1 eV, or by 0.3 for an early metal's d and 0.7 for a metal's p."}, "notes": ["Our DFT code projects the states on free atoms' orbitals, made orthogonal by Löwdin's method, and our own script averages over energy, so counts and shares are approximate.", "A shell's centre is the mean energy of the middle 80% of its filled states, over all its element's atoms, and its marks are the means around their 10% and 90% points. Its count includes its share of the bonds, so a formally empty shell has one too.", "What a shell has below the lowest energy that is counted, as in the 2s bands of N, O and F, is left out, so its count can be short.", "Energies are from the valence-band top, and states are counted down to −12 eV, or −17 for Tl 6s. A shell may have gaps between its marks, so its centre is a mean and needn't be a level. Weight in a distant band can pull a mark far out, and the centre too.", "The shares of the highest filled and the lowest empty state are means over any states that are degenerate with them. Those within 0.3 eV can differ, since a flatter band nearby can outweigh that state.", "The rest of the states lies in shells that aren't named, such as most elements' outer s, or in no orbital, as between the atoms.", "These states are calculated without spin–orbit coupling, which would split I 5p and Tl 6p.", "The remaining notes are on the crystal's structure and ground state.", "Without spin–orbit coupling, the gap in r²SCAN+rVV10 of a halide of Tl or Pb is typically about 10% too narrow.", "With spin–orbit coupling a gap in r²SCAN+rVV10 is usually too narrow, so it needn't be nearer the real one than the gap without."], "structure": {"cell": {"a": 8.172, "b": 4.75, "c": 9.623, "beta": 106.1}, "sites": [["Tl", "2e", -0.0334, 0.25, 0.2844], ["Tl", "2e", 0.3047, 0.25, 0.9418], ["Tl", "2e", 0.5289, 0.25, 0.3714], ["I", "2e", 0.7729, 0.25, 0.807], ["Cl", "2e", 0.2051, 0.25, 0.578], ["F", "2e", 0.5824, 0.25, 0.1318]], "relaxed_in": "r²SCAN+rVV10", "starting_structure": "a calculated one from the Alexandria database"}, "values": {"filled_shells": {"Tl 6s": {"electrons_per_atom": 1.8, "centre_eV": -3.49, "lower_mark_eV": -5.4, "upper_mark_eV": -0.5}, "Tl 6p": {"electrons_per_atom": 0.8, "centre_eV": -2.99, "lower_mark_eV": -8.2, "upper_mark_eV": -0.9}, "I 5p": {"electrons_per_atom": 5.2, "centre_eV": -1.14, "lower_mark_eV": -3.0, "upper_mark_eV": -0.4}, "Cl 3p": {"electrons_per_atom": 5.4, "centre_eV": -2.17, "lower_mark_eV": -4.1, "upper_mark_eV": -0.9}, "F 2p": {"electrons_per_atom": 5.6, "centre_eV": -3.31, "lower_mark_eV": -5.1, "upper_mark_eV": -1.7}}, "shares_within_0.3_eV_of_the_valence_band_top_percent": {"I 5p": 45, "Tl 6s": 32, "Cl 3p": 14, "Tl 6p": 4, "F 2p": 4, "the rest": 1}, "shares_within_0.3_eV_of_the_conduction_band_bottom_percent": {"Tl 6p": 79, "I 5p": 3, "Tl 6s": 2, "Cl 3p": 2, "F 2p": 1, "the rest": 13}, "shares_of_the_highest_filled_state_percent": {"I 5p": 44, "Tl 6s": 39, "Cl 3p": 12, "F 2p": 3, "Tl 6p": 2}, "shares_of_the_lowest_empty_state_percent": {"Tl 6p": 78, "I 5p": 2, "Cl 3p": 2, "F 2p": 1, "the rest": 16}}, "ground_state": {"method": "r²SCAN+rVV10", "program": "our DFT code", "energy_above_hull_meV_per_atom": 10, "magnetic_order": "none"}, "run_times": {"this_property": ["Our DFT code, r²SCAN+rVV10 single point with density of states (12 atoms, 72 k-points, 504-point k-mesh for the density of states): 75 s on 16 vCPUs (Intel Xeon)."]}}